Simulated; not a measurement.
{"material": "amorphous SiO₂/largely crystalline HfO₂ with an oxide layer of 75% Ba and 25% Lu", "family": "dipole layers between amorphous silica and largely crystalline hafnia", "design": {"dopant": "Ba", "codopant": "Lu", "share": 25}, "added_cations_1e14_per_cm2": {"Ba": 5.44, "Lu": 1.81}, "method": "Learned potentials made this structure. NEP89 quenched the two films, and PET-MAD relaxed them, and then, with every mass set to 25 u, melted the middle of the stack at 5000 K, held it at 3200 K for 4.5 ps, cooled it to 1400 K in 9 ps and then to 100 K, and relaxed it. r²SCAN at 500 eV (PAW, Γ point, dipole correction) then relaxed it for up to 12 steps, towards 0.12 eV/Å. Atoms tagged 0 stayed where the potentials put them, and those tagged 2 moved as one body. The undoped stacks' and crystalline oxides' values were calculated beforehand in the DFT code, with the same PAW files. A threshold shift is the vacuum step of a blank, which is the same stack with a layer of HfO₂, less this stack's.", "check_against_measurements": "This method missed its check: for six elements, differences between mean shifts were 0.32 V off, where 0.25 was allowed and predicting no change gives 0.44. That supports a large change's direction, and not its size. The other quantities are unchecked. No measured shift was compared for Ba. No measured shift was compared for Lu.", "limits": "There is no silicon channel, gate metal or fixed charge, and the layer was put at the interface by hand. The potentials have no explicit long-range electrostatics. PET-MAD's energies favour large dipoles more than r²SCAN's do, so it probably exaggerates differences between layers. The slab's free faces can set its gap. The melt's height is fixed by an assumed volume for each oxide, which the added thickness mostly repeats.", "note": "This is one small glass. Its step scatters from glass to glass by 0.6 to 1.2 V, depending on the layer, so only the mean of many is a prediction. A state's shares are as the DFT code divides it among the atoms, and another division would give other shares.", "zero_of_the_shifts": "The blank only adds HfO₂ to HfO₂, which should shift nothing, yet its vacuum step lies 0.26 ± 0.05 V from that of the stack with no layer, for an unknown cause. So the zero of these shifts is unsure by about that much, and those from the blank were mostly more negative than the measured ones.", "threshold_shift_of_all_cells_V": {"mean": -1.091, "standard_error": 0.083, "cells": 128, "mean_from_the_stack_with_no_layer": -0.827}, "r2SCAN": {"vacuum_step_hafnia_less_silica_eV": 0.482, "slab_gap_eV": 3.455, "highest_filled_state_shares": {"Si": 0.0, "O": 0.94, "Hf": 0.06, "Ba": 0.0, "Lu": 0.0}, "lowest_empty_state_shares": {"Si": 0.1, "O": 0.61, "Hf": 0.03, "Ba": 0.25, "Lu": 0.01}, "threshold_shift_V": -1.643, "largest_force_left_eV_per_angstrom": 0.093, "dopants": {"Ba": {"effective_coordination_number": 5.52, "oxygen_bond_angstrom": 2.704, "share_of_its_oxygens_on_Si": 0.45, "share_of_its_oxygens_on_Hf": 0.66}, "Lu": {"effective_coordination_number": 4.52, "oxygen_bond_angstrom": 2.162, "share_of_its_oxygens_on_Si": 0.1, "share_of_its_oxygens_on_Hf": 0.9}}, "Si_O_Si_bridges": 44, "oxygens_on_one_Si": 8, "O_O_bonds": 0}, "structure_from_the_learned_potentials": {"cell_angstrom": [10.5, 10.5, 30.0], "elements": "Si Si O O Si O Si O Si Si O O O O O O Si O O Si O O Si O O O O O Si O O O O Si O O Si Si O O Si O Si Si O O Si Si O O O O O O Si O O O O O O O Si O O Si O Si Si O O Si O O O O O O Hf O Hf O O O Hf O O O O O O O Hf O O Hf O O O Hf O Hf Hf Hf Hf O Hf O Hf Hf O Hf O O O O O Hf O O Hf Hf O O Hf Hf O O O O O O O O O Hf Hf O O O Hf O Hf Hf O O Ba Ba O Ba Ba Lu Ba Ba O O Lu O O O O", "tags": "01010000111000011101111001001111111001100001110001010110001110011110111022211112211121111122122211112122122121122121211221212111121112221121111211111111111111111", "positions_angstrom": [[4.026, 0.804, 6.272], [8.709, 4.794, 10.263], [7.85, 9.579, 5.426], [8.031, 6.223, 9.964], [6.425, 9.243, 6.184], [7.815, 1.216, 8.64], [9.622, 6.257, 6.101], [5.628, 2.714, 8.919], [4.99, 7.754, 11.014], [2.748, 2.436, 10.811], [1.801, 5.638, 12.27], [0.784, 2.546, 5.581], [5.471, 4.987, 5.632], [0.204, 5.222, 5.401], [9.85, 6.064, 7.72], [5.838, 7.65, 9.651], [7.092, 2.338, 9.569], [1.797, 9.92, 9.679], [6.724, 6.075, 7.693], [6.574, 6.285, 9.25], [10.247, 4.569, 9.864], [3.584, 3.791, 10.388], [1.452, 5.907, 13.865], [9.876, 7.841, 5.754], [8.093, 5.905, 5.592], [4.735, 9.319, 11.195], [2.8, 4.302, 5.52], [1.184, 4.244, 7.594], [8.987, 4.952, 13.478], [7.156, 2.046, 11.121], [1.624, 6.092, 9.445], [2.026, 1.978, 9.419], [5.876, 7.133, 12.233], [4.694, 3.996, 9.21], [5.644, 5.12, 9.894], [3.598, 0.368, 7.806], [8.024, 10.09, 8.55], [2.054, 6.562, 10.949], [7.672, 5.897, 13.753], [4.524, 2.376, 6.116], [1.084, 0.961, 5.884], [5.212, 10.276, 5.8], [9.383, 9.387, 5.996], [7.216, 7.349, 13.126], [3.537, 6.587, 16.754], [3.972, 1.344, 10.99], [1.238, 4.073, 5.982], [2.177, 0.593, 8.594], [4.113, 4.438, 7.773], [4.788, 0.477, 13.246], [6.049, 7.687, 5.785], [3.617, 6.938, 10.915], [2.629, 0.649, 5.404], [8.201, 9.581, 10.107], [8.644, 9.487, 11.688], [6.734, 9.429, 7.786], [9.28, 9.691, 7.601], [1.032, 0.646, 7.472], [7.974, 3.702, 9.357], [1.829, 2.486, 12.091], [1.185, 7.892, 11.241], [10.432, 10.447, 5.303], [4.257, 4.004, 6.216], [6.932, 8.246, 14.41], [8.765, 4.588, 11.871], [1.302, 9.48, 11.165], [10.286, 9.947, 11.618], [0.467, 5.274, 8.614], [4.004, 0.037, 11.932], [10.273, 5.868, 13.923], [2.422, 10.065, 12.229], [6.55, 6.152, 6.099], [5.394, 9.792, 23.885], [7.859, 8.373, 22.542], [2.844, 9.916, 23.998], [9.628, 10.363, 18.801], [1.473, 9.854, 16.182], [0.195, 0.978, 22.056], [3.532, 4.651, 16.302], [10.367, 9.944, 24.041], [9.695, 1.369, 23.688], [7.097, 6.117, 20.416], [0.002, 8.158, 21.927], [6.509, 1.477, 18.065], [9.462, 4.707, 23.556], [4.22, 6.75, 19.596], [5.194, 4.634, 17.861], [10.414, 4.944, 21.828], [3.008, 8.737, 18.321], [9.18, 2.547, 21.4], [2.955, 6.573, 23.926], [7.883, 4.521, 22.372], [10.309, 1.492, 20.038], [0.459, 3.032, 23.835], [8.328, 6.399, 24.016], [6.615, 9.977, 22.315], [6.244, 1.77, 15.085], [9.32, 2.791, 18.927], [5.251, 5.08, 21.914], [8.698, 4.179, 20.332], [5.423, 1.317, 22.08], [2.749, 2.681, 18.783], [4.098, 8.255, 23.437], [1.788, 3.028, 22.309], [1.23, 9.867, 18.299], [2.611, 8.282, 22.022], [1.5, 9.979, 22.392], [5.924, 8.828, 18.268], [4.15, 1.069, 23.689], [7.642, 9.967, 18.168], [5.201, 8.535, 21.616], [9.52, 8.048, 23.593], [0.268, 6.459, 23.897], [4.122, 0.502, 19.47], [2.689, 4.82, 22.082], [8.474, 8.13, 17.974], [5.676, 1.759, 24.697], [5.72, 1.654, 19.941], [2.048, 4.728, 14.849], [8.546, 2.979, 24.397], [6.824, 6.347, 22.499], [5.409, 5.008, 19.874], [7.934, 0.889, 22.967], [7.728, 10.14, 16.181], [4.218, 4.956, 23.591], [2.418, 6.648, 18.662], [0.718, 7.777, 17.935], [6.81, 10.387, 20.265], [9.477, 5.472, 18.995], [3.375, 3.033, 23.76], [1.3, 10.095, 20.268], [1.34, 6.615, 20.257], [4.259, 3.186, 20.0], [5.447, 6.785, 23.873], [2.628, 1.164, 22.168], [1.582, 6.483, 22.328], [6.141, 3.019, 16.692], [4.65, 9.66, 15.496], [5.907, 4.312, 24.377], [6.787, 3.454, 20.052], [6.347, 10.297, 14.694], [1.323, 1.399, 18.126], [4.594, 8.995, 19.622], [6.736, 2.826, 23.458], [1.844, 7.363, 14.433], [1.394, 2.801, 20.317], [5.844, 3.201, 12.948], [9.723, 2.044, 12.173], [3.67, 2.64, 16.907], [2.827, 1.24, 14.949], [10.042, 3.968, 16.891], [3.034, 8.433, 15.913], [6.595, 6.644, 16.823], [9.782, 8.47, 15.581], [7.624, 4.182, 16.665], [7.993, 10.407, 12.837], [9.812, 7.386, 19.539], [9.043, 3.535, 14.161], [2.261, 4.59, 18.1], [5.102, 4.284, 15.214], [8.455, 7.94, 12.221]]}, "structure_after_r2SCAN": {"cell_angstrom": [10.5, 10.5, 30.0], "elements": "Si Si O O Si O Si O Si Si O O O O O O Si O O Si O O Si O O O O O Si O O O O Si O O Si Si O O Si O Si Si O O Si Si O O O O O O Si O O O O O O O Si O O Si O Si Si O O Si O O O O O O Hf O Hf O O O Hf O O O O O O O Hf O O Hf O O O Hf O Hf Hf Hf Hf O Hf O Hf Hf O Hf O O O O O Hf O O Hf Hf O O Hf Hf O O O O O O O O O Hf Hf O O O Hf O Hf Hf O O Ba Ba O Ba Ba Lu Ba Ba O O Lu O O O O", "tags": "01010000111000011101111001001111111001100001110001010110001110011110111022211112211121111122122211112122122121122121211221212111121112221121111211111111111111111", "positions_angstrom": [[4.026, 0.804, 6.272], [8.683, 4.81, 10.242], [7.85, 9.579, 5.426], [8.012, 6.24, 9.934], [6.425, 9.243, 6.184], [7.815, 1.216, 8.64], [9.622, 6.257, 6.101], [5.628, 2.714, 8.919], [4.997, 7.745, 11.027], [2.73, 2.352, 10.7], [1.803, 5.621, 12.135], [0.784, 2.546, 5.581], [5.471, 4.987, 5.632], [0.204, 5.222, 5.401], [9.85, 6.064, 7.72], [5.808, 7.676, 9.631], [7.1, 2.349, 9.557], [1.739, 9.932, 9.655], [6.724, 6.075, 7.693], [6.551, 6.309, 9.246], [10.241, 4.626, 9.891], [3.618, 3.705, 10.389], [1.406, 6.0, 13.702], [9.876, 7.841, 5.754], [8.093, 5.905, 5.592], [4.896, 9.291, 11.425], [2.8, 4.302, 5.52], [1.184, 4.244, 7.594], [8.997, 5.015, 13.422], [7.146, 2.081, 11.11], [1.662, 6.096, 9.359], [1.937, 2.036, 9.316], [5.871, 6.943, 12.148], [4.695, 3.986, 9.202], [5.616, 5.135, 9.882], [3.598, 0.368, 7.806], [8.024, 10.09, 8.55], [2.031, 6.597, 10.864], [7.677, 5.938, 13.756], [4.524, 2.376, 6.116], [1.084, 0.961, 5.884], [5.212, 10.276, 5.8], [9.383, 9.387, 5.996], [7.161, 7.34, 13.068], [3.429, 6.754, 16.458], [3.825, 1.112, 10.622], [1.238, 4.073, 5.982], [2.177, 0.593, 8.594], [4.113, 4.438, 7.773], [4.698, 0.85, 13.004], [6.049, 7.687, 5.785], [3.571, 7.058, 10.853], [2.629, 0.649, 5.404], [8.216, 9.563, 10.076], [8.637, 9.476, 11.652], [6.734, 9.429, 7.786], [9.28, 9.691, 7.601], [1.032, 0.646, 7.472], [7.986, 3.709, 9.314], [1.884, 2.365, 12.03], [1.089, 7.879, 11.128], [10.432, 10.447, 5.303], [4.257, 4.004, 6.216], [6.781, 8.329, 14.242], [8.649, 4.589, 11.843], [1.274, 9.463, 11.141], [10.274, 9.944, 11.638], [0.467, 5.274, 8.614], [3.986, 0.057, 11.832], [10.234, 6.037, 13.707], [2.449, 9.976, 12.172], [6.55, 6.152, 6.099], [5.134, 9.96, 23.54], [7.6, 8.541, 22.198], [2.584, 10.084, 23.653], [9.414, 10.534, 18.491], [1.309, 10.01, 15.826], [-0.091, 1.082, 21.692], [3.44, 4.784, 16.125], [10.107, 10.111, 23.696], [9.436, 1.537, 23.343], [6.857, 6.292, 20.073], [-0.279, 8.306, 21.556], [6.361, 1.653, 17.764], [9.203, 4.874, 23.21], [4.051, 6.973, 19.24], [5.11, 4.76, 17.546], [10.151, 5.159, 21.474], [2.806, 8.945, 17.976], [9.02, 2.766, 21.138], [2.696, 6.741, 23.581], [7.624, 4.689, 22.026], [10.096, 1.658, 19.719], [0.2, 3.2, 23.49], [8.069, 6.567, 23.671], [6.356, 10.145, 21.97], [6.325, 1.962, 14.756], [9.043, 2.937, 18.656], [4.998, 5.251, 21.573], [8.477, 4.36, 20.03], [5.164, 1.485, 21.734], [2.631, 2.647, 18.51], [3.839, 8.423, 23.092], [1.529, 3.196, 21.964], [0.996, 10.041, 17.951], [2.352, 8.45, 21.677], [1.24, 10.147, 22.047], [5.683, 9.044, 17.875], [3.891, 1.237, 23.344], [7.44, 10.148, 17.866], [4.923, 8.743, 21.254], [9.261, 8.216, 23.248], [0.009, 6.627, 23.552], [3.842, 0.821, 19.03], [2.429, 4.988, 21.737], [8.267, 8.314, 17.728], [5.417, 1.927, 24.352], [5.526, 1.876, 19.621], [1.922, 4.817, 14.694], [8.286, 3.147, 24.052], [6.565, 6.515, 22.154], [5.17, 5.194, 19.557], [7.675, 1.057, 22.622], [7.62, 10.306, 15.891], [3.958, 5.124, 23.246], [2.241, 6.818, 18.32], [0.522, 7.935, 17.59], [6.483, 10.526, 19.906], [9.256, 5.642, 18.683], [3.115, 3.201, 23.415], [1.122, 10.272, 19.908], [1.162, 6.796, 19.909], [4.066, 3.386, 19.706], [5.188, 6.953, 23.528], [2.369, 1.332, 21.823], [1.322, 6.651, 21.983], [6.118, 3.192, 16.364], [4.542, 9.87, 15.124], [5.647, 4.48, 24.032], [6.567, 3.627, 19.77], [6.285, 10.49, 14.398], [1.058, 1.574, 17.756], [4.392, 9.219, 19.254], [6.476, 2.994, 23.112], [1.834, 7.47, 14.162], [1.187, 2.938, 19.962], [5.672, 3.498, 12.717], [9.638, 2.053, 12.177], [3.496, 2.759, 16.65], [2.651, 1.464, 14.658], [10.028, 4.072, 16.736], [2.951, 8.634, 15.635], [6.502, 6.793, 16.629], [9.646, 8.595, 15.327], [7.577, 4.363, 16.321], [7.96, 10.425, 12.756], [9.643, 7.549, 19.265], [9.254, 3.623, 14.102], [2.179, 4.754, 17.862], [4.964, 4.358, 14.948], [8.401, 7.94, 12.164]]}, "run_times": ["melt and quench of 2 cells with the learned potential PET-MAD, 64 runs (161 atoms): 1,954 to 5,116 s each on 4 vCPUs (AMD EPYC, Intel Xeon).", "r²SCAN relaxation, 128 runs (161 atoms): 110 to 1,022 s each on 16 vCPUs (AMD EPYC, Intel Xeon).", "HSE06 single point, 4 runs (161 atoms): 421 to 685 s each on 16 vCPUs (AMD EPYC, Intel Xeon)."]}